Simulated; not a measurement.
{"formula": "Cd2ZnSe3", "space_group": "Imm2", "property": "point defect", "of": {"defect": "In on Cd's site"}, "method": {"name": "r²SCAN+rVV10 supercell at one k-point, searched from several starting structures in PBEsol, corrected for its size, and set against HSE06's band edges", "program": "VASP 6.6.1, with our DFT code for the band edges and the permittivity, and pydefect 0.10.1 for the correction", "known_error": "Twenty donors' levels were 0.15 eV from measured ones on average, but the seven deeper than 0.1 eV were 0.4 off and the worst 1.4; formation energies were 0.5 eV off for Schottky and Frenkel pairs, nearly all in halides, and a like calculation of neutral oxygen vacancies was 0.8 eV off."}, "notes": ["Charges from +1 to −1 were calculated, in a supercell of 48 atoms whose images lie 10.3 Å apart. There, at one mean-value k-point, away from Γ, VASP relaxed twelve defect structures with PBEsol, and then, with r²SCAN+rVV10, the best at each charge that the defect held. A relaxation stops, often at its first step in the second functional, once it is predicted to gain under 4 meV more in the first or 8 meV in the second, and that gain is counted. One that runs out of steps may have up to 50 meV left. The size correction (after Kumagai and Oba) uses a static permittivity of 9.7 to 9.9 by axis.", "Only the nearest neighbours are listed, so longer bonds may be left out.", "The remaining notes are on the crystal's structure and ground state.", "The gap in r²SCAN+rVV10 is typically 20 to 30% too narrow, by our tests."], "caution": "Some of these results are doubtful; see the notes after them.", "values": {"host_band_gap_eV": 1.71, "stable_charges": [1, 0], "transition_levels": [{"charges": "+1/0", "above_valence_band_eV": 1.69, "below_conduction_band_eV": 0.02, "kind": "shallow donor"}], "formation_energy_with_fermi_level_at_valence_band_top_eV": {"+1": -1.17, "0": 0.52}, "formation_energy_with_fermi_level_in_mid_gap_eV": -0.31, "growth_for_these_energies": {"favours_the_defect": "most", "chemical_potentials_from_elements_at_0_K_eV": {"In": 0.0, "Cd": -0.14}, "in_equilibrium_with": ["the phases into which the crystal would decompose, in its place", "solid CdSe from the Materials Project", "solid InSe from the Materials Project"]}}, "structure": {"cell": {"a": 4.179, "b": 12.61, "c": 5.976}, "sites": [["Cd", "4d", 0, 0.3367, 0], ["Zn", "2a", 0, 0, 0.0014], ["Se", "2b", 0, 0.5, 0.7237], ["Se", "4d", 0, 0.1586, 0.7676]], "relaxed_in": "r²SCAN+rVV10", "starting_structure": "a calculated one from the Alexandria database"}, "ground_state": {"method": "r²SCAN+rVV10", "program": "our DFT code", "energy_above_hull_meV_per_atom": 8, "magnetic_order": "none"}, "notes_on_the_results": {"notes": ["Aligned by the mean electrostatic potential, HSE06's valence-band top lies 0.29 eV below r²SCAN+rVV10's, and its conduction-band bottom 0.25 eV above r²SCAN+rVV10's, whose gap is 1.17 eV with the supercell's settings. Unless it is said below, a deep level stays put while those edges move, so its depth changes by that edge's shift.", "The level (+1/0) is shallow: no deeper state of its electron was found by a search that began in PBEsol, and a hydrogen-like model with a calculated band mass of 0.12 free-electron masses binds it by roughly 0.017 eV.", "At a charge of +1, it has 4 Se at 2.59 Å, where Cd had 4 Se at 2.64 Å.", "These energies put the crystal 8 meV per atom above its competing phases of other formulas, which is within the functional's error, so it is taken as level with them, which narrows the chemical potentials' range or fixes them.", "With the Fermi level at the valence-band top, the formation energy is 3.41 eV at a charge of −1. By these runs that charge is never stable, and in a larger cell the defect may not keep it.", "With the Fermi level less than 1.17 eV above the valence-band top its energy is below zero, so it would form until it had pushed the Fermi level back."]}, "run_times": {"this_property": ["Our DFT code, r²SCAN single point, 2 runs (6 atoms): 7 s (64 k-points) and 7 s (243 k-points) on 4 vCPUs.", "Our DFT code, r²SCAN single point with band energies (6 atoms, 64 k-points, bands at 78 k-points): 6 s on 16 vCPUs (AMD EPYC).", "Our DFT code, r²SCAN single point with band energies, 2 runs (6 atoms, bands at 4 k-points): 8 s (64 k-points) and 11 s (135 k-points) on 4 vCPUs.", "Our DFT code, HSE06 single point (6 atoms, 135 k-points): 52 s on 16 vCPUs (AMD EPYC).", "Our DFT code, r²SCAN DFPT Γ-point phonons, permittivity and Born charges with their ground state (6 atoms, 144 k-points, 576-point k-mesh for the density and further k-points of its own for the field's response): 87 s on 16 vCPUs (AMD EPYC).", "pydefect, finite-size charge corrections, 17 runs: 2 to 4 s each on 4 vCPUs (AMD EPYC), summing to 50 s.", "Its runs, timed or not, include those on the perfect crystal, and any on an element, but not those behind its hull of competing phases."]}}